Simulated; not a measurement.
{"formula": "Sr2Ni3CuSn4", "space_group": "P-4m2", "property": "Bader charges", "method": {"name": "r²SCAN, with Bader's analysis of the density", "program": "our DFT code", "known_error": "In our tests on over 100 crystals, our DFT code's and VASP's mean charges of an element differed by 0.01 e in the median, and by about 0.3 e at most, in perchlorates, where our DFT code's match a calculation with all the electrons."}, "notes": ["Sites are numbered by element in the order of the structure's list, and are given only where an element's atoms differ by 0.05 e or more.", "A Bader charge is not an oxidation state: in a salt it's usually smaller, and in an alloy it also counts how the atoms share the space.", "Our own script averages the atoms' charges, and gives any maximum of the density on a bond between two like atoms of a non-metal or metalloid to those atoms.", "Electrons between the atoms, as in an electride, count as an atom's unless the density has a maximum there.", "The values leave out spin–orbit coupling."], "values": {"mean_charges_e": {"Sr": 1.38, "Ni": -0.58, "Cu": -0.35, "Sn": -0.17}, "charges_of_unlike_sites_e": {"Ni1": -0.46, "Ni2": -0.64, "Sn1": -0.06, "Sn2": -0.06, "Sn3": -0.28}, "mean_basin_volumes_Å3": {"Sr": 18.7, "Ni": 18.1, "Cu": 17.3, "Sn": 25.2}}, "structure": {"cell": {"a": 4.503, "c": 10.352}, "sites": [["Sr", "2g", 0, 0.5, 0.2436], ["Ni", "1a", 0, 0, 0], ["Ni", "2g", 0, 0.5, 0.6253], ["Cu", "1b", 0.5, 0.5, 0], ["Sn", "1c", 0.5, 0.5, 0.5], ["Sn", "1d", 0, 0, 0.5], ["Sn", "2g", 0, 0.5, 0.875]], "relaxed_in": "r²SCAN", "starting_structure": "a calculated one from the Alexandria database"}, "ground_state": {"method": "r²SCAN", "program": "our DFT code", "energy_above_hull_meV_per_atom": 34, "magnetic_order": "none"}, "run_times": {"this_property": ["Our DFT code, r²SCAN single point with Bader charges (10 atoms, 432 k-points): 61 s on 4 vCPUs (AMD EPYC)."]}}